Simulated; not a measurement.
{"film": "amorphous SiOCN with 11% H", "gas": "NO", "method": "Plane-wave PAW DFT in VASP 6.6.1, at Γ, in fixed periodic cells with one neutral molecule or atom of the gas. The learned potential PET-MAD-S 1.6, with D3, proposed the sites and paths, and chose the optimiser's steps. It knows no spin, so it was shown N₂ in place of NO. The search can therefore miss places where NO takes an electron from the film or reacts with it. Any structure here was then relaxed on r²SCAN+rVV10's own forces, with a cutoff of 400 eV and VASP's standard PAW datasets for most non-metals. Those settings also gave the vibrations, and leave multiple bonds such as N₂'s about 1% too long. Energies are single points at those structures, with more accurate datasets and a cutoff of 600 eV, in r²SCAN+rVV10, rev-vdW-DF2, PBE0-D3(BJ) and r²SCAN. The last lacks long-range dispersion, and any of them may prefer another site or path than the first's. NO is held in its doublet, and DFT tried it both ways round at each proposed place. Energies have no zero-point or thermal term, unless they say so.", "cells": "The film is modelled by 5 periodic cells, with no surface, which were chosen from 12 for a low energy and a wide gap. Each was built from chosen groups, with no dangling bond, by Wooten, Winer and Weaire's bond switching on our own rough springs, at a chosen 2.25 g/cm³, so its chemistry is assumed, and a deposited film has more defects. The learned potential PET-MAD-S 1.6 then relaxed each, with or without a brief anneal, and kept whichever of 40 or more local disturbances lowered it, and r²SCAN+rVV10 relaxed it to zero stress. This case tried 5 of them, with their atoms relaxed again in VASP.", "check_against_measurements": "This case has no verdict of its own. r²SCAN+rVV10's medians, with zero-point energy, were compared with measurements by marks that were set beforehand. For He, Ne, H₂, O₂, Ar and N₂ in plain, melt-quenched amorphous SiO₂ they're 0.07 eV from silica glass's heats of solution on average, and five bind too strongly. That passes the mark of 0.1 eV, but is 64% of their mean size, so it shows little more than that they're small. SiO₂ of ordinary density that was built by bond switching does the same.", "known_errors": "These are in r²SCAN+rVV10, with percentages of the values' mean size. A case's cells scatter by 0.12 eV (33%) on average, as a standard deviation, so a median of five is itself rough. In cells of 22 films, nearly all of light elements, eight k-points, relaxing at the final settings, or single points in a second code (our DFT code) each moved the value by at most 0.006 eV (under 2%) on average, as did eight copies of the cell with one molecule, in the learned potential. A harder search from another seed found a site more than 0.05 eV lower in 1 of 30 cells, by 0.38 eV (57% of that one).", "film_alone": {"atoms_in_a_cell": {"Si": 40, "O": 40, "N": 18, "C": 10, "H": 14}, "density_g_per_cm3": 2.34, "median_gap_at_Γ_eV": {"r²SCAN+rVV10": 4.68, "rev-vdW-DF2": 4.05, "PBE0-D3(BJ)": 6.46, "r²SCAN": 4.78}}, "definitions": "A cell's energy of solution is that of moving one molecule or atom from the vacuum to the lowest site found in that cell, and is negative where it binds. The gas has to stay whole, with no new covalent bond, though it may bind to a metal's ion, and H₂O, NH₃, HF and H₂ to any cation. The potential relaxed it from dozens of starts in each cell, and r²SCAN+rVV10 from the lowest few of those. A real film also has rare sites that cells so small lack, which could hold the first of a gas more tightly. The gas's vibrations are harmonic, with the film held. One whose force constant is negative or under 0.05 eV/Å² is listed as soft, and is raised to that wherever it's used. The film's strain energy is that of its atoms as they stand, with the gas taken away, minus the relaxed film's. Two of the film's atoms count as bonded up to 0.33 Å beyond their covalent radii's sum, but not a metal to a metal, Si or Ge, nor two cations that only share an edge. A bond is listed as broken or made only if their distance also changes by more than 0.5 Å.", "cells_with_a_value": 5, "free_gas_in_r²SCAN+rVV10": {"bonds_Å": [1.165], "wavenumbers_per_cm": [1990]}, "median_energy_of_solution_eV": {"r²SCAN+rVV10": -0.38, "rev-vdW-DF2": -0.35, "PBE0-D3(BJ)": -0.31, "r²SCAN": -0.15}, "methods_with_dispersion_agree": {"on_the_sign": true, "spread_eV": 0.07, "as_a_percent_of_r²SCAN+rVV10's": 18}, "r²SCAN+rVV10's_median_with_the_gas's_zero-point_energy_eV": -0.35, "by_cell": {"cell 1": {"energy_above_the_free_gas_eV": {"r²SCAN+rVV10": -0.35, "rev-vdW-DF2": -0.31, "PBE0-D3(BJ)": -0.29, "r²SCAN": -0.12}, "r²SCAN+rVV10": {"zero-point_energy_above_the_free_gas's_eV": 0.02, "gas's_wavenumbers_per_cm": ["soft", 50, 60, 80, 130, 1980], "gas's_bonds_Å": [1.166], "nearest_contacts_Å": "O···H 2.72, N···H 2.81, N···O 2.88, N···O 3.13, O···O 3.17, N···O 3.24", "gas's_Bader_charge": -0.02, "gas's_share_of_its_free_spin": 0.99, "from_its_centre_to_the_untouched_film's_nearest_atom_Å": 2.82, "film's_largest_move_Å": "H 0.04", "film's_strain_energy_eV": 0.0, "film's_bonds_changed": "none", "gas's_atoms_from_its_centre_Å": "N -0.11 0.01 -0.61; O 0.10 -0.01 0.54", "film's_atoms_within_4_Å_of_that_centre": "H -0.69 2.57 0.87; H -2.79 0.81 -0.90; O 1.53 2.25 -1.38; O 3.17 0.42 -0.44; O -0.92 -2.97 1.06; O -1.82 -2.66 -1.30; N -1.55 2.90 1.30; O -2.41 -0.62 -2.65; O 2.85 -2.25 0.17; N 1.42 -2.34 2.50; Si -0.26 -2.74 2.51; O -1.12 -1.55 3.26; Si 3.11 1.95 -0.99; O -0.13 -1.56 -3.49; C -3.54 1.61 -0.87"}}, "cell 2": {"energy_above_the_free_gas_eV": {"r²SCAN+rVV10": -0.38, "rev-vdW-DF2": -0.37, "PBE0-D3(BJ)": -0.32, "r²SCAN": -0.15}, "r²SCAN+rVV10": {"zero-point_energy_above_the_free_gas's_eV": 0.02, "gas's_wavenumbers_per_cm": ["soft", 50, 80, 90, 140, 1980], "gas's_bonds_Å": [1.164], "nearest_contacts_Å": "N···H 2.44, N···H 2.49, O···O 2.90, O···O 2.96, N···N 3.18, N···H 3.23", "gas's_Bader_charge": -0.03, "gas's_share_of_its_free_spin": 0.99, "from_its_centre_to_the_untouched_film's_nearest_atom_Å": 2.69, "film's_largest_move_Å": "H 0.05", "film's_strain_energy_eV": 0.0, "film's_bonds_changed": "none", "gas's_atoms_from_its_centre_Å": "N 0.54 -0.10 -0.28; O -0.48 0.09 0.25", "film's_atoms_within_4_Å_of_that_centre": "H 1.11 -2.47 -0.06; H 2.72 -0.01 -1.49; O -0.02 -0.49 3.12; O -2.91 0.24 -1.32; H -0.47 1.80 -2.69; N 2.46 -0.74 2.17; Si 1.43 0.22 3.15; N 0.78 -3.42 -0.24; H 3.22 -0.26 1.68; N 1.20 1.92 2.92; O -3.05 2.23 0.88; O -1.74 -3.08 -1.64; Si -0.21 -3.60 -1.61; Si -2.65 0.57 -2.89"}}, "cell 3": {"energy_above_the_free_gas_eV": {"r²SCAN+rVV10": -0.38, "rev-vdW-DF2": -0.38, "PBE0-D3(BJ)": -0.34, "r²SCAN": -0.17}, "r²SCAN+rVV10": {"zero-point_energy_above_the_free_gas's_eV": 0.02, "gas's_wavenumbers_per_cm": ["soft", 50, 60, 80, 110, 1990], "gas's_bonds_Å": [1.164], "nearest_contacts_Å": "N···H 2.80, N···O 3.05, O···O 3.16, O···H 3.19, O···H 3.22, O···O 3.31", "gas's_Bader_charge": -0.01, "gas's_share_of_its_free_spin": 0.97, "from_its_centre_to_the_untouched_film's_nearest_atom_Å": 3.13, "film's_largest_move_Å": "H 0.02", "film's_strain_energy_eV": 0.0, "film's_bonds_changed": "none", "gas's_atoms_from_its_centre_Å": "N 0.03 0.58 0.22; O -0.03 -0.51 -0.19", "film's_atoms_within_4_Å_of_that_centre": "O -3.00 0.92 0.05; H -0.33 1.31 2.90; O 0.56 -1.57 2.88; O 2.32 -2.20 1.07; H -2.80 -1.65 0.91; O 0.26 0.61 -3.35; H -2.79 -2.05 -0.79; O 3.31 -1.10 -1.11; Si 1.28 -2.82 2.14; N -0.41 0.86 3.81; O 3.85 1.03 0.25"}}, "cell 4": {"energy_above_the_free_gas_eV": {"r²SCAN+rVV10": -0.36, "rev-vdW-DF2": -0.33, "PBE0-D3(BJ)": -0.31, "r²SCAN": -0.15}, "r²SCAN+rVV10": {"zero-point_energy_above_the_free_gas's_eV": 0.02, "gas's_wavenumbers_per_cm": [40, 60, 80, 90, 120, 1980], "gas's_bonds_Å": [1.165], "nearest_contacts_Å": "O···H 2.57, N···H 2.64, N···O 2.93, O···O 3.07, O···O 3.24, O···H 3.35", "gas's_Bader_charge": -0.02, "gas's_share_of_its_free_spin": 0.99, "from_its_centre_to_the_untouched_film's_nearest_atom_Å": 2.84, "film's_largest_move_Å": "H 0.05", "film's_strain_energy_eV": 0.0, "film's_bonds_changed": "none", "gas's_atoms_from_its_centre_Å": "N 0.00 -0.45 -0.43; O 0.00 0.40 0.37", "film's_atoms_within_4_Å_of_that_centre": "H 1.67 2.31 0.03; O -1.02 -1.72 2.35; O -2.48 -1.98 -0.17; O 1.92 -1.72 1.90; H -0.48 -2.36 -2.19; N 3.43 -0.45 0.07; H -3.23 1.31 0.33; N 2.67 2.48 0.09; H -3.07 1.48 -1.44; C -3.60 0.95 -0.64; Si -3.63 -0.90 -0.66; O 2.92 0.88 2.31; Si 3.56 1.16 0.84; Si -0.77 -0.78 3.70; H -1.78 0.44 -3.42; O 0.37 -3.75 1.07; Si 3.26 -1.91 1.05; N -1.38 -2.78 -2.40; O -1.90 0.37 3.43"}}, "cell 5": {"energy_above_the_free_gas_eV": {"r²SCAN+rVV10": -0.38, "rev-vdW-DF2": -0.35, "PBE0-D3(BJ)": -0.31, "r²SCAN": -0.15}, "r²SCAN+rVV10": {"zero-point_energy_above_the_free_gas's_eV": 0.02, "gas's_wavenumbers_per_cm": [40, 60, 80, 90, 130, 1960], "gas's_bonds_Å": [1.167], "nearest_contacts_Å": "O···H 2.45, N···N 3.09, O···O 3.14, N···O 3.18, N···N 3.20, O···O 3.22", "gas's_Bader_charge": -0.03, "gas's_share_of_its_free_spin": 0.99, "from_its_centre_to_the_untouched_film's_nearest_atom_Å": 3.0, "film's_largest_move_Å": "H 0.28", "film's_strain_energy_eV": 0.01, "film's_bonds_changed": "none", "gas's_atoms_from_its_centre_Å": "N 0.29 -0.52 -0.16; O -0.26 0.46 0.14", "film's_atoms_within_4_Å_of_that_centre": "H -0.66 2.88 0.14; O 0.42 -1.43 3.02; O 2.10 2.19 1.48; N -1.32 -3.16 -0.25; N 2.82 -1.11 1.73; O -0.06 2.01 2.87; N 3.64 0.56 -0.28; Si 1.75 -2.20 2.47; O 0.89 -3.31 -1.57; N -1.13 3.51 0.78; N 3.05 -2.11 -0.80; Si -1.40 2.76 2.31; Si 1.54 1.95 3.00; H -2.34 -3.13 -0.23; Si 3.76 -1.08 0.33; O -2.67 1.74 2.35; Si -0.67 -3.73 1.24"}}}, "run_times": ["r²SCAN+rVV10 relaxation and vibrations of the free gas, in VASP (2 atoms): 623 s on 16 vCPUs (Intel Xeon).", "single points in r²SCAN+rVV10, then rev-vdW-DF2, then r²SCAN, then PBE0-D3(BJ), in VASP, 16 runs (2 to 124 atoms): 379 to 4,790 s each on 16 vCPUs (AMD EPYC, Intel Xeon).", "r²SCAN+rVV10 relaxation of the film alone, in VASP, 7 runs (122 atoms): 182 to 1,716 s each on 16 vCPUs (AMD EPYC, Intel Xeon).", "the search for sites and paths with the learned potential PET-MAD-S 1.6, 5 runs (124 atoms): 2,860 to 7,266 s each on 16 vCPUs (AMD EPYC, Intel Xeon).", "r²SCAN+rVV10 relaxation of the gas at a site, in VASP, 36 runs (124 atoms): 401 to 6,607 s each on 16 vCPUs (AMD EPYC, Intel Xeon).", "r²SCAN+rVV10 search for the saddle at a top, in VASP, 29 runs (124 atoms): 856 to 9,505 s each on 16 vCPUs (AMD EPYC, Intel Xeon).", "r²SCAN+rVV10 relaxations from both sides of the highest top, in VASP, 5 runs (124 atoms): 1,327 to 8,903 s each on 16 vCPUs (AMD EPYC, Intel Xeon).", "single points in r²SCAN+rVV10, in VASP, 10 runs (122 atoms): 195 to 542 s each on 16 vCPUs (AMD EPYC, Intel Xeon).", "r²SCAN+rVV10 vibrations of the gas in the held film, in VASP, 10 runs (124 atoms): 1,626 to 5,405 s each on 16 vCPUs (AMD EPYC, Intel Xeon)."]}